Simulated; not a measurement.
{"formula": "Sr5CaS6", "space_group": "C2/m", "property": "quasiparticle band gap", "method": {"name": "G₀W₀ from r²SCAN, without phonons or spin–orbit coupling, but for the values that name the coupling", "program": "dft", "known_error": "In our tests on 44 semiconductors without heavy atoms, none an oxide, G₀W₀ from r²SCAN missed the measured band gap by 0.15 eV on average, and was more often too wide."}, "notes": ["For the gap with spin–orbit coupling, each band edge is moved as the coupling moves it in r²SCAN.", "Excitons absorb light below this gap: by some tens of meV in a covalent semiconductor, by up to several tenths of an eV in an oxide, and by 1 to 4 eV where molecular ions or separate groups, such as NO₂⁻ or VO₄³⁻, hold them.", "The DFT code gives the quasiparticle levels, and our own scripts extrapolate them in plane waves and k-points and interpolate them onto a denser mesh of k-points.", "Coordinates of k are in the reciprocal axes of the conventional cell."], "values": {"band_gap_eV": 4.38, "gap_type": "indirect", "valence_top_at": "Γ", "conduction_bottom_at": "zone-boundary point k = (0.5, 0.5, −0.5)", "least_direct_gap_eV": 4.85, "least_direct_gap_at": "near k = (0, 0.85, 0)", "numerical_error_eV": 0.06, "quasiparticle_weight_at_valence_top": 0.78, "quasiparticle_weight_at_conduction_bottom": 0.83, "gap_between_the_same_states_in_r²SCAN_eV": 2.87, "gap_between_the_same_states_with_bare_exchange_eV": 9.7, "band_gap_with_spin_orbit_eV": 4.35, "least_direct_gap_with_spin_orbit_eV": 4.84}, "structure": {"cell": {"a": 7.303, "b": 12.649, "c": 7.301, "beta": 109.48}, "sites": [["Sr", "2a", 0, 0, 0], ["Sr", "4g", 0, 0.3329, 0], ["Sr", "4h", 0, 0.1665, 0.5], ["Ca", "2d", 0, 0.5, 0.5], ["S", "4i", 0.2562, 0, 0.7451], ["S", "8j", 0.2448, 0.3371, 0.7457]], "relaxed_in": "r²SCAN+rVV10", "starting_structure": "a calculated one from the Alexandria database"}, "ground_state": {"method": "r²SCAN+rVV10", "program": "dft", "energy_above_hull_meV_per_atom": 10, "band_gap_eV": 2.82, "magnetic_order": "none"}, "notes_on_the_results": {"notes": ["G₀W₀ starts from r²SCAN without rVV10, whose gap on this structure is 2.87 eV.", "In r²SCAN+rVV10 the conduction-band bottom is at the zone-boundary point k = (0, 1, 0), where G₀W₀'s band is too near its own bottom to tell which is lower.", "On 24 k-points, with the screening and the empty bands cut off at 100 eV, G₀W₀'s gap is an unconverged 4.12 eV. Extrapolating the mesh, from 8 and 24 points, changes that by +0.01 eV. Extrapolating the basis, by runs with harder PAW files and cutoffs of up to 260 eV on a coarser mesh, and by a remainder that is fitted to higher cutoffs in small cells, changes it by +0.24 eV. The numerical error is about ±0.06 eV, mostly from the basis."]}, "run_times": {"this_property": ["G₀W₀@r²SCAN quasiparticle energies with their ground state, 3 runs (12 atoms): from 9 s (4 k-points, 770 bands, 100 eV screening cutoff) to 17 s (8 k-points, 770 bands, 100 eV screening cutoff) on 4 vCPUs (AMD EPYC), summing to 41 s.", "G₀W₀@r²SCAN quasiparticle energies with their ground state, 2 runs (12 atoms): 19 s (24 k-points, 770 bands, 100 eV screening cutoff) and 39 s (4 k-points, 1,578 bands, 165 eV screening cutoff) on 16 vCPUs.", "G₀W₀@r²SCAN quasiparticle energies with their ground state (12 atoms, 4 k-points, 3,075 bands, 260 eV screening cutoff): 35 s on 60 vCPUs (AMD EPYC).", "r²SCAN+rVV10 single point with band energies, 2 runs (12 atoms, 36 k-points): 7 s (bands at 7 k-points) and 7 s (bands at 1 k-point) on 4 vCPUs (AMD EPYC).", "r²SCAN single point, 2 runs (12 atoms): 13 s (36 k-points) and 26 s (5×5×5 k-mesh) on 4 vCPUs (AMD EPYC).", "r²SCAN single point with band energies (12 atoms, 36 k-points, bands at 84 k-points): 12 s on 16 vCPUs (AMD EPYC).", "r²SCAN single point with band energies, 3 runs (12 atoms, 36 k-points): from 14 s (bands at 8 k-points) to 20 s (bands at 40 k-points) on 4 vCPUs (AMD EPYC), summing to 53 s.", "r²SCAN+SOC single point with band energies (12 atoms, 36 k-points, with a search for the band edges over many further k-points): 23 s on 16 vCPUs (Intel Xeon).", "r²SCAN single point with band energies (12 atoms, 36 k-points, bands at 1 k-point): 5 s on 4 vCPUs (AMD EPYC).", "Together these used 70 vCPU-minutes."]}}